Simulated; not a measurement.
{"formula": "C13H10ClN3O3", "space_group": "P-1", "property": "refractive index and optical absorption", "method": {"name": "r²SCAN+rVV10 by independent particles, moved to HSE06's gap, without excitons, local fields, phonons or spin–orbit coupling", "program": "dft", "known_error": "In our tests on three crystals of molecules or rare-gas atoms the refractive index was 6 to 9% too high, partly because their relaxed cells are denser than the measured ones."}, "notes": ["Local fields, which are strong in a molecule or a molecular ion, would lower the index most along its bonds, and can halve the birefringence, though they hardly changed a carbonate's.", "The onsets rest on HSE06's gap, which is too narrow in such crystals, and leave out excitons, which lower a real edge and so take back much of that error, or reverse it. In our two tests, that gap lay 0.3 and 0.4 eV above the measured edge of absorption.", "Coordinates of k are in the reciprocal axes of the conventional cell.", "The remaining notes are on the crystal's structure and ground state.", "In a crystal of molecules, the gap in r²SCAN+rVV10 was typically 35 to 45% narrower than by G₀W₀ in our tests."], "values": {"refractive_index_at_long_wavelengths": 1.84, "electronic_permittivity": 3.38, "refractive_index_at_589_nm": 1.9, "refractive_index_at_589_nm_by_polarisation": {"at 46° from b": 1.64, "at 20° from c": 2.0, "at 20° from a": 2.03}, "birefringence_at_long_wavelengths": 0.346, "birefringence_at_589_nm": 0.394, "abbe_number": 17, "onset_of_direct_absorption_at_1_per_μm_eV": 3.87, "onset_above_band_gap_eV": 0.13, "onset_of_direct_absorption_at_10_per_μm_eV": 4.03, "direct_absorption_at_589_nm_per_μm": 0, "efficiency_of_an_ideal_solar_cell_0.5_μm_thick_by_direct_absorption_percent": 0.1}, "structure": {"cell": {"a": 5.876, "b": 7.039, "c": 15.655, "alpha": 79.07, "beta": 81.44, "gamma": 64.86}, "sites": [["C", "2i", 0.009, 0.2793, 0.4549], ["C", "2i", 0.0097, 0.2138, 0.8808], ["C", "2i", 0.0437, 0.7888, 0.4514], ["C", "2i", 0.0924, 0.0653, 0.6935], ["C", "2i", 0.1181, 0.4813, 0.8129], ["C", "2i", 0.1487, 0.1158, 0.6056], ["C", "2i", 0.1567, 0.8919, 0.2746], ["C", "2i", 0.2207, 0.9527, 0.1809], ["C", "2i", 0.244, 0.3076, 0.9544], ["C", "2i", 0.2465, 0.4605, 0.8842], ["C", "2i", 0.2916, 0.7527, 0.4201], ["C", "2i", 0.3138, 0.3239, 0.3471], ["C", "2i", 0.3473, 0.8052, 0.332], ["H", "2i", 0.126, 1.0032, 0.0562], ["H", "2i", 0.1116, 0.5976, 0.7555], ["H", "2i", 0.1766, 0.4815, 0.3249], ["H", "2i", 0.2414, -0.0074, 0.7379], ["H", "2i", 0.3416, 0.0812, 0.5802], ["H", "2i", 0.3188, 0.2133, 0.3058], ["H", "2i", 0.3387, 0.2816, 0.0127], ["H", "2i", 0.4395, 0.6803, 0.4648], ["H", "2i", 0.499, 0.3231, 0.3472], ["H", "2i", 0.4598, 0.2264, 0.693], ["O", "2i", 0.1467, 0.6487, 0.5989], ["O", "2i", 0.2483, 0.2566, 0.4366], ["O", "2i", 0.3607, 0.0458, 0.1597], ["N", "2i", -0.0012, 0.3591, 0.8116], ["N", "2i", 0.1132, 0.9165, 0.1168], ["N", "2i", 0.1257, 0.1839, 0.9529], ["Cl", "2i", 0.401, 0.6212, 0.8835]], "relaxed_in": "r²SCAN+rVV10", "starting_structure": "a measured one from the Crystallography Open Database"}, "ground_state": {"method": "r²SCAN+rVV10", "program": "dft", "energy_above_hull_meV_per_atom": 272, "magnetic_order": "none"}, "notes_on_the_results": {"notes": ["Every transition is moved up by 0.78 eV, which makes the least direct gap 3.84 eV, as in HSE06. The band gap in HSE06 is 3.74 eV, and without phonons nothing is absorbed between the two.", "The transition across r²SCAN+rVV10's least direct gap, at a point near k = (0.02, 0.38, 0.2), is weak: its Kane energy 2|p|²/m is 0.04 eV, as a mean over polarisations. The first transition at that point whose mean Kane energy is 1 eV or more lies 0.31 eV higher.", "Some polarisation reaches 1 per μm at 3.85 eV, and at 4.05 eV all of them do, a spread of 0.20 eV. The first polarisation lies at 29° from b and the last at 54° from a, 87° apart.", "Up to 11 eV, the mean ε₂, smoothed by 0.1 eV, has 6 peaks, of which the lowest in energy and the most prominent are 3.5 at 4.5 eV, 4.3 at 5.2 eV, 2.1 at 6.6 eV and 1.5 at 7.8 eV.", "The remaining notes are on the crystal's structure and ground state.", "Its volume ends 8% smaller than in the measured structure from which it began. The calculation leaves out thermal and zero-point expansion."]}, "run_times": {"this_property": ["HSE06 single point with band energies (60 atoms, 24 k-points, bands at 6 k-points): 23 s on 32 vCPUs (AMD EPYC).", "r²SCAN+rVV10 single point with independent-particle optics (60 atoms, 32 k-points, 244 bands, k·p interpolation between the k-points): 37 s on 16 vCPUs (AMD EPYC).", "r²SCAN+rVV10 single point with independent-particle optics (60 atoms, 32 k-points, 1 k-point for the optics, 83 empty bands): 31 s on 16 vCPUs (AMD EPYC).", "Together these used 30 vCPU-minutes."]}}